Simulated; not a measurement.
{"material": "amorphous P₀.₇Mg₀.₃O₂.₀₅ on Si", "family": "amorphous insulators on silicon, germanium and other cubic channels", "design": {"channel": "Si", "host": "P", "guest": "Mg", "share": 0.3, "nitrogen": 0}, "what": "one periodic stack of amorphous P₀.₇Mg₀.₃O₂.₀₅ and Si(001), with two interfaces", "formula": "Mg12O98P28Si88", "method": "A stack is periodic, with two abrupt interfaces on Si(001), and has no native oxide, interlayer, hydrogen or fixed charge. The insulator has just enough extra anions to take the electrons of the faces' cut bonds. The insulator was melted and quenched between the faces by the learned potential PET-MAD, with every mass set to 25 u, under restraints that keep the channel whole, its back bonds free of anions, the anions apart and the film unpolarised. Then r²SCAN relaxed it for up to about eight steps at one k-point, with the channel's inner planes held, and lined up the two sides by the potentials at their atoms. The insulator's edges are medians over 6 cells of the glass alone, which PET-MAD quenched and r²SCAN relaxed. They are from PBE0 with 1/ε∞ of exact exchange, in one snapshot of PET-MAD's zero-point and 300 K vibrations. The channel's edges are HSE06's at r²SCAN's lattice, with the valence edge raised as spin–orbit coupling raises r²SCAN's. The code is our DFT code, but for the channel's lattice and spin–orbit shift and the glass's ε∞, which are VASP's.", "check_against_measurements": {"summary": "This method failed its check, against internal photoemission from one group on 12 channels and photoemission from seven groups on silicon. Between channels, a change in the insulator's conduction edge over the channel's valence edge was 0.68 eV off (root mean square), where 0.5 was allowed and predicting no change gives 0.70. A change of insulator was 0.69 eV off for electrons, against 0.64, and 0.87 for holes, against 0.92. Without silica, both were about twice as far off as predicting no change. Against internal photoemission, the conduction edges of insulators other than silica lay 0.5 eV too low on silicon, on average, and 0.5 eV too high on germanium. Barriers for holes were 0.7 eV too high on average, and Al₂O₃'s and HfO₂'s on silicon 0.9 to 2.3 eV too high. Nine of the alloy channels weren't compared, SiGe among them. The channel's gap, which the barrier for electrons subtracts, is unchecked, as are the density, the permittivity and the bonds.", "properties": {}}, "caveats": ["The potential feels no long-range field, and it sets where the ions near the interface end up, and so the interface's dipole. Melting eight pairs again in r²SCAN moved their mean barriers by up to 0.7 eV, and the standard errors leave that out.", "A stack has a gap if r²SCAN gives it over 0.3 eV at its one k-point. The others are averaged in, and the mean is unsound if they are the majority.", "By our own rule, a cell is partly crystallised if its cations' strongest Bragg peak is over half a perfect crystal's. Glassy ones have 0.15 to 0.4 of it, and some lie between.", "The hybrid's gaps of these glasses can miss those of real films by about 2 eV either way. Silica's is 9.9 eV against a measured 8.9 (Afanas'ev and Stesmans, 2000)."], "this_stack": {"electron_barrier_ev": null, "hole_barrier_ev": null, "r2scan_gap_at_one_k_point_ev": 0.041}, "mean_of_all_stacks": {"electron_barrier_ev": null, "hole_barrier_ev": null, "percent_with_a_gap": 30.0}, "partly_crystallised": false, "strongest_bragg_peak_of_the_cations": 0.298, "mean_atom_of_the_channel_faces": {"bonds_to_insulator_anions": 2.188, "bonds_to_insulator_cations": 0.0, "bonds_along_the_face": 0.0, "share_with_under_four_bonds": 0.062}, "largest_force_left_ev_angstrom": 0.097, "quench_ps": 14.7, "structure_from_learned_potential": {"lattice_angstrom": [[10.88, 0.0, 0.0], [0.0, 10.88, 0.0], [0.0, 0.0, 32.851]], "sites_fractional": [["Si", 0.9517, 0.9901, 0.419], ["Si", 0.236, 0.2184, 0.4128], ["Si", 0.9998, 0.5143, 0.4053], ["Si", 0.2905, 0.8033, 0.4166], ["Si", 0.5025, 0.9913, 0.4043], ["Si", 0.6456, 0.2233, 0.4358], ["Si", 0.5385, 0.5449, 0.4133], ["Si", 0.7508, 0.7587, 0.43], ["Si", 0.1312, 0.3735, 0.3743], ["Si", 0.3751, 0.1249, 0.3678], ["Si", 0.1195, 0.8906, 0.3798], ["Si", 0.3813, 0.6418, 0.3748], ["Si", 0.6273, 0.368, 0.3785], ["Si", 0.8686, 0.128, 0.3711], ["Si", 0.6408, 0.863, 0.3712], ["Si", 0.8608, 0.6406, 0.3742], ["Si", 0.9995, 0.2512, 0.3322], ["Si", 0.2436, 0.9984, 0.3312], ["Si", 0.0052, 0.7541, 0.3341], ["Si", 0.2551, 0.5065, 0.3334], ["Si", 0.5031, 0.2553, 0.3312], ["Si", 0.7508, 0.0009, 0.3304], ["Si", 0.5046, 0.7541, 0.33], ["Si", 0.7527, 0.4961, 0.3335], ["Si", 0.125, 0.125, 0.2898], ["Si", 0.375, 0.375, 0.2898], ["Si", 0.125, 0.625, 0.2898], ["Si", 0.375, 0.875, 0.2898], ["Si", 0.625, 0.125, 0.2898], ["Si", 0.875, 0.375, 0.2898], ["Si", 0.625, 0.625, 0.2898], ["Si", 0.875, 0.875, 0.2898], ["Si", 0.0, 0.0, 0.2484], ["Si", 0.25, 0.25, 0.2484], ["Si", 0.0, 0.5, 0.2484], ["Si", 0.25, 0.75, 0.2484], ["Si", 0.5, 0.0, 0.2484], ["Si", 0.75, 0.25, 0.2484], ["Si", 0.5, 0.5, 0.2484], ["Si", 0.75, 0.75, 0.2484], ["Si", 0.125, 0.375, 0.207], ["Si", 0.375, 0.125, 0.207], ["Si", 0.125, 0.875, 0.207], ["Si", 0.375, 0.625, 0.207], ["Si", 0.625, 0.375, 0.207], ["Si", 0.875, 0.125, 0.207], ["Si", 0.625, 0.875, 0.207], ["Si", 0.875, 0.625, 0.207], ["Si", 0.0, 0.25, 0.1656], ["Si", 0.25, 0.0, 0.1656], ["Si", 0.0, 0.75, 0.1656], ["Si", 0.25, 0.5, 0.1656], ["Si", 0.5, 0.25, 0.1656], ["Si", 0.75, 0.0, 0.1656], ["Si", 0.5, 0.75, 0.1656], ["Si", 0.75, 0.5, 0.1656], ["Si", 0.125, 0.125, 0.1242], ["Si", 0.375, 0.375, 0.1242], ["Si", 0.125, 0.625, 0.1242], ["Si", 0.375, 0.875, 0.1242], ["Si", 0.625, 0.125, 0.1242], ["Si", 0.875, 0.375, 0.1242], ["Si", 0.625, 0.625, 0.1242], ["Si", 0.875, 0.875, 0.1242], ["Si", 0.0057, 0.9922, 0.083], ["Si", 0.2586, 0.2492, 0.082], ["Si", 0.0027, 0.4936, 0.0831], ["Si", 0.2531, 0.7498, 0.0818], ["Si", 0.5014, 0.9986, 0.0818], ["Si", 0.7516, 0.2493, 0.0831], ["Si", 0.5003, 0.4939, 0.0816], ["Si", 0.7525, 0.7501, 0.0829], ["Si", 0.1292, 0.3697, 0.0418], ["Si", 0.391, 0.1328, 0.0383], ["Si", 0.1298, 0.8729, 0.038], ["Si", 0.3742, 0.6198, 0.0408], ["Si", 0.6254, 0.3654, 0.0392], ["Si", 0.8803, 0.1204, 0.0451], ["Si", 0.6306, 0.8755, 0.0423], ["Si", 0.8771, 0.6193, 0.0428], ["Si", 0.0243, 0.2195, 0.0013], ["Si", 0.2418, 0.0276, 0.0016], ["Si", 0.022, 0.7166, 0.0009], ["Si", 0.2307, 0.5117, 0.9986], ["Si", 0.5494, 0.2183, 0.9895], ["Si", 0.7846, 0.0358, 0.9882], ["Si", 0.5271, 0.7244, 0.0036], ["Si", 0.73, 0.5153, 0.0025], ["O", 0.8112, 0.2679, 0.9149], ["P", 0.9608, 0.6333, 0.4858], ["O", 0.2463, 0.7483, 0.4615], ["P", 0.6187, 0.8424, 0.5095], ["O", 0.0308, 0.5484, 0.4551], ["Mg", 0.967, 0.0503, 0.9081], ["O", 0.1578, 0.3452, 0.5246], ["P", 0.5273, 0.4957, 0.7712], ["O", 0.4236, 0.4495, 0.8734], ["O", 0.4559, 0.086, 0.7362], ["O", 0.3219, 0.6406, 0.6303], ["Mg", 0.9521, 0.5403, 0.8556], ["P", 0.7049, 0.8676, 0.7053], ["O", 0.5688, 0.9612, 0.5211], ["P", 0.4304, 0.3608, 0.4705], ["P", 0.6999, 0.6921, 0.8764], ["Mg", 0.1618, 0.9065, 0.7474], ["O", 0.0881, 0.2649, 0.7969], ["O", 0.1382, 0.1272, 0.9856], ["P", 0.2639, 0.7183, 0.6619], ["O", 0.3097, 0.1819, 0.5484], ["O", 0.0788, 0.562, 0.5846], ["O", 0.8114, 0.1097, 0.5286], ["O", 0.1633, 0.9769, 0.6097], ["P", 0.8804, 0.3718, 0.9346], ["P", 0.9147, 0.3307, 0.7046], ["O", 0.7627, 0.8893, 0.9698], ["P", 0.0339, 0.2792, 0.5386], ["Mg", 0.4293, 0.2556, 0.7353], ["O", 0.1572, 0.7512, 0.7785], ["O", 0.5636, 0.5382, 0.8158], ["O", 0.6801, 0.5046, 0.6742], ["P", 0.1957, 0.7682, 0.5053], ["O", 0.9616, 0.2657, 0.4979], ["O", 0.7216, 0.7731, 0.5371], ["O", 0.0602, 0.1625, 0.5594], ["O", 0.5416, 0.3295, 0.6971], ["O", 0.771, 0.9857, 0.6958], ["O", 0.3128, 0.8324, 0.9056], ["O", 0.1332, 0.9796, 0.9081], ["P", 0.838, 0.8199, 0.9366], ["O", 0.1141, 0.9679, 0.6857], ["P", 0.1876, 0.7054, 0.8214], ["O", 0.5483, 0.2853, 0.4709], ["O", 0.3854, 0.3794, 0.515], ["O", 0.9497, 0.7583, 0.9579], ["O", 0.3998, 0.9021, 0.4278], ["O", 0.1264, 0.6184, 0.9867], ["P", 0.1725, 0.9093, 0.6486], ["Mg", 0.714, 0.6296, 0.6348], ["O", 0.445, 0.3857, 0.7746], ["O", 0.3096, 0.8628, 0.6591], ["O", 0.5271, 0.7264, 0.5179], ["O", 0.8095, 0.9732, 0.7987], ["Mg", 0.3697, 0.354, 0.9208], ["O", 0.2991, 0.204, 0.8174], ["O", 0.7772, 0.222, 0.4598], ["O", 0.5861, 0.6043, 0.8864], ["Mg", 0.5787, 0.9711, 0.849], ["O", 0.9674, 0.2031, 0.7026], ["O", 0.6557, 0.1117, 0.9813], ["O", 0.1071, 0.6087, 0.8394], ["O", 0.8476, 0.5574, 0.5959], ["O", 0.6542, 0.8096, 0.8595], ["O", 0.599, 0.6534, 0.5898], ["O", 0.299, 0.3973, 0.5826], ["P", 0.6555, 0.404, 0.7032], ["O", 0.5078, 0.9558, 0.912], ["O", 0.1436, 0.1262, 0.4321], ["O", 0.6454, 0.6351, 0.4286], ["O", 0.6266, 0.619, 0.9895], ["P", 0.4761, 0.9567, 0.7509], ["O", 0.9343, 0.3735, 0.7523], ["O", 0.3241, 0.6833, 0.8216], ["O", 0.6539, 0.4555, 0.7499], ["Mg", 0.6422, 0.2305, 0.893], ["O", 0.9361, 0.5538, 0.5238], ["O", 0.8772, 0.8943, 0.9013], ["O", 0.1986, 0.8985, 0.5192], ["O", 0.9378, 0.0558, 0.4657], ["O", 0.2603, 0.6768, 0.7047], ["P", 0.9527, 0.3073, 0.7936], ["O", 0.9498, 0.4613, 0.9092], ["P", 0.5505, 0.4835, 0.8607], ["P", 0.3469, 0.1499, 0.8581], ["Mg", 0.2555, 0.5731, 0.5813], ["Mg", 0.9417, 0.0317, 0.7018], ["O", 0.4617, 0.7794, 0.9602], ["P", 0.2113, 0.1945, 0.7752], ["P", 0.8743, 0.8577, 0.7751], ["O", 0.9559, 0.4292, 0.6779], ["O", 0.2938, 0.4465, 0.9616], ["P", 0.8394, 0.087, 0.8262], ["O", 0.6449, 0.3856, 0.8653], ["O", 0.5337, 0.9468, 0.7923], ["O", 0.844, 0.6778, 0.4675], ["O", 0.3565, 0.8818, 0.7477], ["O", 0.7871, 0.4479, 0.962], ["O", 0.7676, 0.3107, 0.7052], ["O", 0.92, 0.3869, 0.8278], ["P", 0.9556, 0.52, 0.572], ["O", 0.2471, 0.6712, 0.5322], ["O", 0.5662, 0.8908, 0.7176], ["P", 0.6307, 0.6516, 0.5452], ["O", 0.9609, 0.3711, 0.5664], ["O", 0.9029, 0.0752, 0.9621], ["O", 0.9122, 0.7635, 0.8036], ["O", 0.4816, 0.6062, 0.7493], ["O", 0.8649, 0.8689, 0.4245], ["O", 0.7217, 0.1051, 0.8504], ["P", 0.4135, 0.8901, 0.9358], ["P", 0.2186, 0.9156, 0.8805], ["O", 0.4855, 0.1423, 0.8582], ["O", 0.3262, 0.2989, 0.4477], ["O", 0.4577, 0.4893, 0.4547], ["O", 0.9548, 0.0828, 0.8504], ["O", 0.7628, 0.8139, 0.7471], ["O", 0.1282, 0.7673, 0.6464], ["O", 0.6679, 0.5369, 0.5253], ["O", 0.0471, 0.7408, 0.4982], ["O", 0.5886, 0.0874, 0.4314], ["O", 0.3349, 0.9714, 0.9644], ["O", 0.2898, 0.2109, 0.894], ["O", 0.9702, 0.918, 0.7475], ["O", 0.8621, 0.1913, 0.7918], ["O", 0.1568, 0.8285, 0.8506], ["Mg", 0.3392, 0.7045, 0.7592], ["O", 0.1698, 0.0631, 0.7732], ["P", 0.8631, 0.1508, 0.4903], ["O", 0.9755, 0.3142, 0.9655], ["P", 0.2909, 0.3165, 0.5464], ["O", 0.5183, 0.2664, 0.9441], ["O", 0.7098, 0.771, 0.6732], ["O", 0.7951, 0.6196, 0.8556], ["Mg", 0.1953, 0.0399, 0.5554], ["O", 0.7487, 0.7147, 0.923], ["O", 0.6675, 0.8377, 0.465], ["O", 0.3022, 0.0061, 0.8555]]}, "structure_after_r2scan": {"lattice_angstrom": [[10.88, 0.0, 0.0], [0.0, 10.88, 0.0], [0.0, 0.0, 32.851]], "sites_fractional": [["Si", 0.9471, 0.9904, 0.4184], ["Si", 0.23, 0.2169, 0.4117], ["Si", 0.9937, 0.5013, 0.406], ["Si", 0.2858, 0.8024, 0.416], ["Si", 0.495, 0.9921, 0.4041], ["Si", 0.6355, 0.2252, 0.4349], ["Si", 0.5304, 0.543, 0.4121], ["Si", 0.7463, 0.7556, 0.4261], ["Si", 0.1304, 0.3721, 0.3738], ["Si", 0.3701, 0.1244, 0.3676], ["Si", 0.1156, 0.8898, 0.379], ["Si", 0.3759, 0.642, 0.3738], ["Si", 0.6205, 0.3671, 0.3778], ["Si", 0.8697, 0.1298, 0.3703], ["Si", 0.6347, 0.8661, 0.3717], ["Si", 0.862, 0.635, 0.3743], ["Si", 0.0005, 0.2514, 0.3315], ["Si", 0.2419, 0.9964, 0.3309], ["Si", 0.0027, 0.7519, 0.334], ["Si", 0.2535, 0.5055, 0.3329], ["Si", 0.4998, 0.2524, 0.331], ["Si", 0.7489, 0.0002, 0.3308], ["Si", 0.5035, 0.7536, 0.33], ["Si", 0.7504, 0.495, 0.3335], ["Si", 0.125, 0.125, 0.2898], ["Si", 0.375, 0.375, 0.2898], ["Si", 0.125, 0.625, 0.2898], ["Si", 0.375, 0.875, 0.2898], ["Si", 0.625, 0.125, 0.2898], ["Si", 0.875, 0.375, 0.2898], ["Si", 0.625, 0.625, 0.2898], ["Si", 0.875, 0.875, 0.2898], ["Si", 0.0, 0.0, 0.2484], ["Si", 0.25, 0.25, 0.2484], ["Si", 0.0, 0.5, 0.2484], ["Si", 0.25, 0.75, 0.2484], ["Si", 0.5, 0.0, 0.2484], ["Si", 0.75, 0.25, 0.2484], ["Si", 0.5, 0.5, 0.2484], ["Si", 0.75, 0.75, 0.2484], ["Si", 0.125, 0.375, 0.207], ["Si", 0.375, 0.125, 0.207], ["Si", 0.125, 0.875, 0.207], ["Si", 0.375, 0.625, 0.207], ["Si", 0.625, 0.375, 0.207], ["Si", 0.875, 0.125, 0.207], ["Si", 0.625, 0.875, 0.207], ["Si", 0.875, 0.625, 0.207], ["Si", 0.0, 0.25, 0.1656], ["Si", 0.25, 0.0, 0.1656], ["Si", 0.0, 0.75, 0.1656], ["Si", 0.25, 0.5, 0.1656], ["Si", 0.5, 0.25, 0.1656], ["Si", 0.75, 0.0, 0.1656], ["Si", 0.5, 0.75, 0.1656], ["Si", 0.75, 0.5, 0.1656], ["Si", 0.125, 0.125, 0.1242], ["Si", 0.375, 0.375, 0.1242], ["Si", 0.125, 0.625, 0.1242], ["Si", 0.375, 0.875, 0.1242], ["Si", 0.625, 0.125, 0.1242], ["Si", 0.875, 0.375, 0.1242], ["Si", 0.625, 0.625, 0.1242], ["Si", 0.875, 0.875, 0.1242], ["Si", 0.0035, 0.9943, 0.0827], ["Si", 0.2563, 0.252, 0.0818], ["Si", 0.0009, 0.495, 0.0831], ["Si", 0.2509, 0.7519, 0.0816], ["Si", 0.4982, 0.0023, 0.0819], ["Si", 0.7507, 0.2504, 0.0828], ["Si", 0.4983, 0.4957, 0.0815], ["Si", 0.751, 0.7508, 0.0833], ["Si", 0.126, 0.3722, 0.0414], ["Si", 0.3885, 0.1361, 0.0377], ["Si", 0.1267, 0.8757, 0.0376], ["Si", 0.3699, 0.6208, 0.0407], ["Si", 0.6243, 0.3681, 0.039], ["Si", 0.8788, 0.1222, 0.0444], ["Si", 0.6214, 0.8714, 0.044], ["Si", 0.8743, 0.6215, 0.0428], ["Si", 0.0219, 0.2243, 0.0013], ["Si", 0.2375, 0.0318, 0.0017], ["Si", 0.0177, 0.7193, 0.0011], ["Si", 0.2256, 0.5153, 0.9989], ["Si", 0.5461, 0.2232, 0.9897], ["Si", 0.7862, 0.0477, 0.9863], ["Si", 0.5215, 0.725, 0.0038], ["Si", 0.7273, 0.5195, 0.0026], ["O", 0.8026, 0.2753, 0.9154], ["P", 0.954, 0.6285, 0.4847], ["O", 0.2414, 0.7447, 0.4606], ["P", 0.6135, 0.8304, 0.5077], ["O", 0.0256, 0.5405, 0.4553], ["Mg", 0.9644, 0.0511, 0.9053], ["O", 0.1477, 0.3437, 0.5237], ["P", 0.5178, 0.4947, 0.7706], ["O", 0.4198, 0.4552, 0.8733], ["O", 0.4461, 0.0845, 0.7355], ["O", 0.314, 0.6378, 0.6289], ["Mg", 0.9464, 0.5454, 0.8561], ["P", 0.6958, 0.8602, 0.7042], ["O", 0.5628, 0.9473, 0.5211], ["P", 0.4212, 0.3602, 0.4694], ["P", 0.6947, 0.7024, 0.8764], ["Mg", 0.1534, 0.9073, 0.7474], ["O", 0.0808, 0.2673, 0.7959], ["O", 0.1352, 0.1317, 0.9848], ["P", 0.2586, 0.7173, 0.6604], ["O", 0.3015, 0.1801, 0.5458], ["O", 0.0679, 0.5571, 0.5846], ["O", 0.7977, 0.1132, 0.5268], ["O", 0.1676, 0.9811, 0.6089], ["P", 0.8756, 0.3769, 0.9348], ["P", 0.9034, 0.3238, 0.701], ["O", 0.7609, 0.8995, 0.9705], ["P", 0.0241, 0.2763, 0.5372], ["Mg", 0.4157, 0.254, 0.7363], ["O", 0.1505, 0.7504, 0.7772], ["O", 0.5571, 0.5405, 0.8144], ["O", 0.6664, 0.4945, 0.6726], ["P", 0.189, 0.7629, 0.5042], ["O", 0.9532, 0.2642, 0.4962], ["O", 0.713, 0.7578, 0.5359], ["O", 0.0505, 0.1582, 0.5573], ["O", 0.53, 0.3215, 0.6976], ["O", 0.7646, 0.9733, 0.691], ["O", 0.3106, 0.8359, 0.905], ["O", 0.13, 0.983, 0.9059], ["P", 0.8322, 0.8261, 0.9374], ["O", 0.1134, 0.9689, 0.6843], ["P", 0.1826, 0.7071, 0.8204], ["O", 0.5397, 0.2856, 0.4706], ["O", 0.3747, 0.3804, 0.5138], ["O", 0.941, 0.7591, 0.9584], ["O", 0.3943, 0.9013, 0.4278], ["O", 0.1218, 0.622, 0.9861], ["P", 0.1732, 0.9114, 0.6473], ["Mg", 0.699, 0.6196, 0.633], ["O", 0.4353, 0.3853, 0.7751], ["O", 0.3084, 0.8608, 0.6579], ["O", 0.5207, 0.7137, 0.5143], ["O", 0.8009, 0.9865, 0.7938], ["Mg", 0.3653, 0.3594, 0.9212], ["O", 0.2919, 0.207, 0.817], ["O", 0.7693, 0.2223, 0.4576], ["O", 0.5801, 0.6134, 0.8844], ["Mg", 0.5709, 0.9785, 0.8488], ["O", 0.9543, 0.1959, 0.6989], ["O", 0.6529, 0.117, 0.9808], ["O", 0.1001, 0.6154, 0.8397], ["O", 0.836, 0.5526, 0.5947], ["O", 0.6492, 0.8187, 0.8584], ["O", 0.5849, 0.6395, 0.5872], ["O", 0.2891, 0.393, 0.5817], ["P", 0.6434, 0.3969, 0.7028], ["O", 0.503, 0.9621, 0.9121], ["O", 0.1372, 0.1233, 0.4308], ["O", 0.6373, 0.6327, 0.4268], ["O", 0.6221, 0.6214, 0.989], ["P", 0.4678, 0.9559, 0.7506], ["O", 0.9362, 0.3714, 0.7472], ["O", 0.318, 0.6798, 0.8194], ["O", 0.6434, 0.452, 0.749], ["Mg", 0.6361, 0.2387, 0.8935], ["O", 0.928, 0.5517, 0.5233], ["O", 0.8738, 0.8965, 0.9015], ["O", 0.1922, 0.893, 0.5184], ["O", 0.9273, 0.0541, 0.4652], ["O", 0.2517, 0.6758, 0.703], ["P", 0.9476, 0.3152, 0.7905], ["O", 0.9479, 0.4601, 0.9079], ["P", 0.546, 0.4902, 0.8601], ["P", 0.3425, 0.1553, 0.8581], ["Mg", 0.2445, 0.5684, 0.5806], ["Mg", 0.9338, 0.0244, 0.6968], ["O", 0.4577, 0.7846, 0.9605], ["P", 0.2025, 0.1924, 0.7764], ["P", 0.8671, 0.8658, 0.7737], ["O", 0.9393, 0.4189, 0.6723], ["O", 0.287, 0.4518, 0.9612], ["P", 0.8309, 0.0947, 0.8238], ["O", 0.6415, 0.3936, 0.8649], ["O", 0.5239, 0.9478, 0.7922], ["O", 0.8387, 0.6738, 0.4662], ["O", 0.3489, 0.8801, 0.7469], ["O", 0.7841, 0.459, 0.9607], ["O", 0.7568, 0.3052, 0.7057], ["O", 0.9159, 0.4046, 0.8219], ["P", 0.9451, 0.5161, 0.5712], ["O", 0.2388, 0.6652, 0.5311], ["O", 0.5597, 0.8909, 0.7176], ["P", 0.62, 0.6376, 0.5428], ["O", 0.9502, 0.3671, 0.565], ["O", 0.8992, 0.0856, 0.958], ["O", 0.9067, 0.7796, 0.8046], ["O", 0.4717, 0.6026, 0.7475], ["O", 0.862, 0.8682, 0.4225], ["O", 0.7142, 0.1115, 0.8484], ["P", 0.4097, 0.8951, 0.9361], ["P", 0.2183, 0.9187, 0.8795], ["O", 0.4811, 0.1511, 0.8574], ["O", 0.3177, 0.2954, 0.4474], ["O", 0.4468, 0.4885, 0.453], ["O", 0.9468, 0.0859, 0.8475], ["O", 0.757, 0.8141, 0.7465], ["O", 0.1251, 0.7709, 0.6443], ["O", 0.6568, 0.5221, 0.5234], ["O", 0.0417, 0.7357, 0.4966], ["O", 0.5817, 0.0875, 0.4312], ["O", 0.3276, 0.9763, 0.9634], ["O", 0.2845, 0.2171, 0.8936], ["O", 0.9633, 0.9195, 0.7447], ["O", 0.8525, 0.2036, 0.7909], ["O", 0.1601, 0.8344, 0.8481], ["Mg", 0.3303, 0.7022, 0.7576], ["O", 0.1598, 0.0611, 0.7757], ["P", 0.8525, 0.1512, 0.4887], ["O", 0.9693, 0.3205, 0.9662], ["P", 0.2818, 0.3147, 0.545], ["O", 0.5139, 0.2722, 0.9442], ["O", 0.6939, 0.7574, 0.6743], ["O", 0.7933, 0.6311, 0.8569], ["Mg", 0.189, 0.0378, 0.5532], ["O", 0.7362, 0.7265, 0.9235], ["O", 0.6664, 0.8325, 0.4641], ["O", 0.3031, 0.0106, 0.8553]]}, "definitions": "The barrier for holes is the channel's valence edge less the insulator's, and that for electrons is the insulator's conduction edge less the channel's. By our own rule, the glass's valence edge passes over one filled level for every 20 anions, which in oxides usually puts it 0.2 to 0.7 eV under the highest, and with nitrogen can put it further. Its conduction edge passes over up to as many empty levels that are spread over fewer than ten atoms.", "notes_on_the_results": {"why_null": "Most of this design's stacks have no gap, so charge can cross their interfaces and pin the line-up. The mean barriers are left null, as are those of each stack with no gap."}, "run_times": ["r²SCAN and HSE06 on the channel's crystal in our DFT code (8 atoms): 26 s on 16 vCPUs (Intel Xeon).", "melt, quench and vibrations of the glass with PET-MAD, 6 runs (113 atoms): 2,626 to 3,773 s each on 4 vCPUs (AMD EPYC).", "r²SCAN relaxation of the glass in our DFT code, 6 runs (113 atoms): 287 to 612 s each on 16 vCPUs (AMD EPYC, Intel Xeon).", "levels of the glass in our DFT code, once with HSE06 and twice with dielectric-dependent PBE0, 6 runs (113 atoms): 266 to 525 s each on 16 vCPUs (AMD EPYC).", "melt and quench of the insulator on the channel with PET-MAD, 10 runs (226 atoms): 773 to 1,288 s each on 16 vCPUs (AMD EPYC, Intel Xeon).", "r²SCAN relaxation of the stack in our DFT code, 10 runs (226 atoms): 145 to 548 s each on 16 vCPUs (AMD EPYC, Intel Xeon)."]}